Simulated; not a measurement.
{"formula": "Sr3CaSn4O12", "space_group": "Pm", "property": "lattice thermal conductivity", "of": {"temperature_K": 600}, "method": {"name": "the phonons' Boltzmann equation with three-phonon, four-phonon and isotope scattering, and wave-like tunnelling between branches, on forces from r²SCAN", "program": "The DFT code, phono3py 4.13 and FourPhonon 1.3, with our own scripts for the force constants", "known_error": "In our test of r²SCAN near 300 K on 7 crystals with such strongly damped phonons, it was typically a factor of 1.4 from the measured value, and mostly too low."}, "notes": ["Sr and Ca are ordered here on sites with like surroundings, over which a real sample may mix them at random. The conductivity is the ordered model's. Scattering by disorder is left out, so the disordered alloy's may be several times lower, above all where it mixes unlike masses.", "The conductivity is a mean over directions, for the perfect lattice as it is at 0 K, whether or not that survives to this temperature.", "The force constants were fitted to the forces in 142 randomly displaced supercells, with Born charges found by perturbation theory with r²SCAN.", "The strongest bonds set the cubic forces' share, which says little of a loosely held atom.", "The carriers' medians are weighted by the heat that each mode carries, and that of the free path needn't be the product of the other two. These medians follow whichever modes still carry the heat, so more scattering can raise them.", "Branches are counted from the lowest at each wavevector.", "The phonons' mesh has 405 wavevectors, and a listed mode's share of the heat is that of all its equivalent wavevectors together. The modes nearest Γ also stand for the longer waves that the mesh misses, so their shares, and those of the lowest frequencies, depend on the mesh. The four-phonon rates are sampled at random, so the lifetime and share of a mode that is scattered mostly that way can be far off.", "Tunnelling between branches is in the conductivity, and is left out of the shares of the heat and of the medians.", "An element's sites are numbered in the order in which the structure lists them.", "Wavevectors q are in the reciprocal axes of the conventional cell.", "The values leave out spin–orbit coupling.", "The remaining notes are on the crystal's structure and ground state.", "The gap in r²SCAN is typically 20 to 30% too narrow, by our tests."], "caution": "Some of these results are doubtful; see the notes after them.", "values": {"conductivity_W_per_m_K": 2.5, "conductivity_by_axis_W_per_m_K": {"a": 2.6, "b": 2.5, "c": 2.5}, "isotopically_pure_conductivity_W_per_m_K": 2.5, "conductivity_in_100_nm_grains_W_per_m_K": 2.2, "conductivity_by_axis_within_one_100_nm_grain_W_per_m_K": {"a": 2.2, "b": 2.1, "c": 2.1}, "frequency_below_which_heat_is_carried_in_100_nm_grains_cm-1": {"50%": 70, "90%": 505}, "percent_of_heat_by_the_lowest_three_branches_in_100_nm_grains": 64, "lattice_thermal_diffusivity_mm2_per_s": 0.85, "isochoric_heat_capacity_MJ_per_m3_K": 2.98, "heat_carriers": {"median_free_path_nm": 18, "median_speed_km_per_s": 3.4, "median_lifetime_ps": 4.3, "percent_of_heat_capacity_that_carries_half_the_heat": 0.38}, "frequency_below_which_heat_is_carried_cm-1": {"50%": 65, "90%": 372}, "percent_of_heat_by_frequency_cm-1": {"0 to 100": 72, "100 to 200": 11, "200 to 300": 5, "300 to 400": 3, "400 to 500": 1, "500 to 600": 6, "over 600": 2}, "percent_of_heat_by_branch": {"1": 21, "2": 24, "3": 26, "4": 1, "5": 1, "6": 0, "7 to 60": 26}, "modes_that_carry_the_most_heat": [{"branch": 3, "at": "q = (1/9, 0, 0)", "equivalent_wavevectors": 2, "frequency_cm-1": 43, "speed_km_per_s": 6.4, "lifetime_ps": 17, "percent_of_heat": 5.0}, {"branch": 3, "at": "q = (0, 0, 1/9)", "equivalent_wavevectors": 2, "frequency_cm-1": 42, "speed_km_per_s": 6.3, "lifetime_ps": 13, "percent_of_heat": 3.6}, {"branch": 3, "at": "q = (0, 1/5, 1/9)", "equivalent_wavevectors": 4, "frequency_cm-1": 70, "speed_km_per_s": 6.3, "lifetime_ps": 6.0, "percent_of_heat": 3.5}, {"branch": 3, "at": "q = (1/9, 1/5, 0)", "equivalent_wavevectors": 4, "frequency_cm-1": 70, "speed_km_per_s": 6.2, "lifetime_ps": 5.2, "percent_of_heat": 3.0}, {"branch": 2, "at": "q = (1/9, 0, 0)", "equivalent_wavevectors": 2, "frequency_cm-1": 24, "speed_km_per_s": 3.7, "lifetime_ps": 26, "percent_of_heat": 2.5}, {"branch": 3, "at": "q = (0, 1/5, 0)", "equivalent_wavevectors": 2, "frequency_cm-1": 55, "speed_km_per_s": 6.4, "lifetime_ps": 6.1, "percent_of_heat": 2.4}, {"branch": 1, "at": "q = (0, 1/5, 0)", "equivalent_wavevectors": 2, "frequency_cm-1": 31, "speed_km_per_s": 3.6, "lifetime_ps": 18, "percent_of_heat": 2.3}, {"branch": 2, "at": "q = (0, 0, 1/9)", "equivalent_wavevectors": 2, "frequency_cm-1": 25, "speed_km_per_s": 3.9, "lifetime_ps": 19, "percent_of_heat": 2.0}], "heat_capacity_weighted_anharmonic_linewidth_percent_of_frequency": 6.2, "cubic_forces_at_classical_thermal_displacements_percent_of_harmonic": 21, "four_phonon_percent_of_heat_carrying_phonons_scattering": 17, "tunnelling_percent_of_conductivity": 30}, "structure": {"cell": {"a": 5.672, "b": 8.047, "c": 5.721, "beta": 89.93}, "sites": [["Sr", "1a", 0, 0, 0], ["Sr", "1a", 0.4836, 0, 0.4932], ["Sr", "1b", 0.4975, 0.5, 0.5594], ["Ca", "1b", 0.9841, 0.5, 0.0738], ["Sn", "2c", 0.4922, 0.2523, 0.0279], ["Sn", "2c", 0.993, 0.2517, 0.5307], ["O", "1a", 0.5627, 0, 0.0372], ["O", "1a", 0.9206, 0, 0.5507], ["O", "1b", 0.0632, 0.5, 0.4916], ["O", "1b", 0.4007, 0.5, 0.0158], ["O", "2c", 0.2069, 0.2113, 0.244], ["O", "2c", 0.2836, 0.2151, 0.7393], ["O", "2c", 0.708, 0.288, 0.3127], ["O", "2c", 0.787, 0.299, 0.8224]], "relaxed_in": "r²SCAN", "starting_structure": "a calculated one from the Materials Project"}, "ground_state": {"method": "r²SCAN", "program": "dft", "energy_above_hull_meV_per_atom": 8, "magnetic_order": "none"}, "notes_on_the_results": {"notes": ["The conductivity would be 17% higher without four-phonon scattering, and unchanged in the relaxation-time approximation.", "Our own correction for the longest sound waves, which phono3py's mesh samples poorly, gives 12% of the conductivity.", "The grains' walls are taken to scatter every phonon. The conductivity in grains includes 0.75 W/(m K) of tunnelling, which was calculated again with the walls' scattering added to the modes' widths. The values by axis within one grain include tunnelling.", "Tunnelling isn't calculated again for the mean values without four-phonon scattering and with one isotope of each element, but is held at 0.75 W/(m K).", "By the fitted force constants, the lowest optical mode at Γ is 100 cm⁻¹, with 45% of its kinetic energy on Sr (24% on Sr1 and 11% on Sr3), 28% on Sn (14% on Sn1 and 13% on Sn2), 18% on O and 10% on Ca; and the lowest mode of the waves that double the cell, at q = (0, 1/2, 0), is 68 cm⁻¹, with 44% of its kinetic energy on Sn (23% on Sn1 and 21% on Sn2), 36% on Sr (18% on Sr1 and 17% on Sr2) and 18% on O. A mode can be low because its atoms are heavy, so these shares needn't show which atom is held most loosely.", "At 600 K its phonons are strongly damped. Heat then also shifts their frequencies, which is left out, and can change the value by a third or more.", "A separate calculation of its harmonic spectrum, by frozen waves, found no imaginary mode at its own wavevectors."]}, "run_times": {"this_property": ["Drawing of randomly displaced supercells: 4 s on 4 vCPUs (AMD EPYC).", "r²SCAN single point, 144 runs: from 5 s (60 atoms, 6 k-points) to 30 s (100 atoms, 2×2×2 k-mesh) on 16 vCPUs, summing to 30 min.", "r²SCAN single point, 2 runs (60 atoms, 4 k-points): 18 to 20 s each on 4 vCPUs (Intel Xeon).", "r²SCAN DFPT permittivity and Born charges with their ground state (20 atoms, 60 k-points, further k-points of its own for the field's response): 31 s on 16 vCPUs (AMD EPYC).", "phono3py and FourPhonon, phonon Boltzmann transport with three-phonon scattering and randomly sampled four-phonon processes, after a fit of force constants to given forces (20 atoms, 405 three-phonon q-points): 16 min on 16 vCPUs (AMD EPYC).", "Together these used 13 vCPU-hours."]}}